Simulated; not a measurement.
{"formula": "LaInOSe2", "space_group": "Aem2", "property": "vacancy", "of": {"defect": "La vacancy", "ends_as": "another defect, in which one In atom has moved into the empty site", "charge": 0}, "method": {"name": "r²SCAN supercell, relaxed in a fixed cell", "program": "dft", "known_error": "In 25 pure metals the vacancy's energy was 0.3 eV from the measured one on average and up to 1.1 eV off, and five vacancies other than O's in compounds with a gap were 0.2 to 1.1 eV too low; no alloy or metallic compound was checked, and of magnetic compounds only two oxides, whose O vacancies were 0.3 and 0.9 eV too high."}, "notes": ["It is in a supercell of 80 atoms that repeats every 11.9 Å.", "In the compound the chemical potential of La is at most its element's, and wherever it is lower, the vacancy costs less by as much.", "Only the neutral defect was calculated, though in a crystal with a gap a charged one may cost less.", "The remaining notes are on the crystal's structure and ground state.", "The gap in r²SCAN is typically 20 to 30% too narrow, by our tests."], "caution": "Some of these results are doubtful; see the notes after them.", "values": {"formation_energy_with_its_atom_put_in_its_element_eV": 8.49, "the_same_with_no_atom_moved_eV": 13.67, "element_as": "double hcp La (space group P6_3/mmc)", "change_of_net_moment_muB": null}, "structure": {"cell": {"a": 13.417, "b": 5.831, "c": 5.927}, "sites": [["La", "4c", 0.0899, 0.25, 0], ["In", "4c", 0.3907, 0.25, 0.4379], ["O", "4a", 0, 0, 0.2483], ["Se", "4c", 0.2059, 0.25, 0.5009], ["Se", "4c", 0.4134, 0.25, 0.9843]], "relaxed_in": "r²SCAN", "starting_structure": "a guess, made by putting other elements into another crystal's structure, and relaxing or resizing it with learned potentials"}, "ground_state": {"method": "r²SCAN", "program": "dft", "energy_above_hull_meV_per_atom": 0, "magnetic_order": "none"}, "notes_on_the_results": {"notes": ["Relaxing moves the nearest atoms: 4 O by between 0.02 Å inwards and 0.11 Å outwards. One In atom has left its own site and ends in the empty one. The distances that shorten by 0.4 Å or more, to under 3.6 Å, are 1 Se–Se from 4.16 to 2.36 Å, 2 In–La from 7.54 to 3.51 Å, 1 In–La from 8.51 to 3.53 Å, 1 In–La from 6.46 to 3.59 Å, 2 In–O from 6.80 to 2.15 Å, 2 In–O from 5.56 to 2.20 Å and 3 more, which may include new bonds. Further out, 1 In and 2 Se move by 0.6 to 5.3 Å.", "It has no moment in this cell, where both spins share an odd number of electrons equally, though a lone vacancy would have at least one unpaired. A state with 1.0 μB lies 0.09 eV lower in this cell. It was set aside, since it lies higher once each has its estimated correction for band filling. That estimate is rough for such a vacancy, so its moment is unsure. The crystal's gap in r²SCAN is 1.31 eV, and the vacancy leaves 1.0 holes in the valence band or near it. Electrons or holes crowd the band of so small a cell, and an estimate of that, 0.23 eV, has been taken off the energy. Even so, the vacancy's energy can lie 0.5 eV from a lone one's.", "Many real oxides, nitrides and halides trap a hole on one or two anions beside a cation's vacancy, and a functional without exact exchange tends to spread it. So such a vacancy's empty levels may lie much deeper in the gap, and nothing here shows that it is a shallow acceptor.", "The vacancy is set against the supercell relaxed without it, which lies 0.09 eV under the undistorted crystal. A learned potential (PET-OMat) gave DFT its first guess, and found no other low minimum by pushing the atoms around this vacancy. Five further starting structures for DFT had a new bond between two of the vacancy's anions, or one anion moved into the empty site. Those gave no clearly lower form. The potential also relaxed nearby atoms of other elements into the empty site. Only its lowest result was a further starting structure for DFT, with one In moved in from 4.8 Å away. That led to the lowest form, in which that In ends 0.6 Å from the site. Its lead over the other forms may include the crystal's own gain. A form with the site still empty could persist behind a barrier, which wasn't calculated. Such a search can miss a still lower form. Also relaxed: the same site from its first guess, 3.77 eV higher (its largest move is O's 0.29 Å); the same site from a starting structure with an anion in the empty site, 4.46 eV higher (its largest move is O's 1.48 Å and its shortest new contact is O–O at 1.37 Å); the same site from a starting structure with bonded anions, 4.58 eV higher (its largest move is O's 1.69 Å and its shortest new contact is O–O at 1.38 Å); the same site from a starting structure with an anion in the empty site, 4.69 eV higher; the same site from a starting structure with bonded anions, 4.72 eV higher; the same site from a starting structure with bonded anions, 4.79 eV higher. Part of that comparison is only on the relaxation's coarser k-points."]}, "run_times": {"this_property": ["The learned potential PET-OMat, relaxations of a supercell with a vacancy (79 atoms, 1 defect position): 77 s on 16 vCPUs (AMD EPYC).", "r²SCAN relaxation in a fixed cell, 11 runs (79 atoms, 6 k-points): from 55 s (5 steps) to 4.8 min (spin-polarised, 10 steps) on 16 vCPUs, summing to 26 min.", "r²SCAN single point, 14 runs (79 atoms): from 31 s (6 k-points) to 3.6 min (6 k-points, spin-polarised) on 16 vCPUs, summing to 20 min.", "r²SCAN single point, 2 runs (10 atoms): 12 s (48 k-points) and 13 s (96 k-points) on 4 vCPUs.", "r²SCAN relaxation in a fixed cell, 3 runs (6 k-points): from 1.8 min (80 atoms, 7 steps) to 8.3 min (79 atoms, spin-polarised, 10 steps) on 16 vCPUs (Intel Xeon), summing to 12 min.", "r²SCAN single point, 5 runs: from 6.7 min to 22 min (both of those: 79 atoms, 6 k-points, spin-polarised) on 4 vCPUs (Intel Xeon), summing to 58 min.", "r²SCAN single point (79 atoms, 6 k-points, spin-polarised): 2.6 min on 16 vCPUs (Intel Xeon).", "Together these used 21 vCPU-hours.", "Its runs, timed or not, include those on the perfect crystal, but not any shared ones behind its element's energy.", "Besides those, the learned potential PET-OMat, relaxations with an atom of another element moved into the empty site: 7 min on 16 vCPUs (Intel Xeon), for 64 vacancies at once."]}}